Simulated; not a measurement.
{"formula": "ZnCo(TeO3)Br2", "space_group": "Pccn", "property": "relaxed structure and formation energy", "method": {"name": "r²SCAN+U+rVV10 (U = 2.3 eV on Co)", "program": "dft", "known_error": "On oxides and halides with a U in our tests, it missed measured formation enthalpies by 0.03 eV per atom and volumes by 2% on average. Its competing phases and elements may have used any of our builds. Put on one zero, their energies agreed within 0.13 meV per atom in nine of ten, but about one magnetic run in fifty ended in another state."}, "notes": ["A learned potential took the relaxation's first steps, and DFT finished it. No distortion of lower symmetry was looked for, except any that an order of spins or orbitals brings, so the crystal may be unstable against one.", "The values with spin–orbit coupling rest on a further run, with no atom moved and the spins started along c. All the others leave it out.", "The hull is built from a list of measured and predicted phases of these elements, in the same method. Most of those were relaxed by a learned potential and then loosely by DFT, which in a few left the potential's cell as it was.", "The energies of the metals with a U, and of O₂, F₂ and Cl₂, each have a shift that is fitted to measured formation enthalpies.", "A label such as Br1 counts that element's sites, in the structure's order.", "Our list of phases has no other structure of this formula, so none was compared.", "In our tests on oxides, the gap in r²SCAN with a U missed measured ones by 0.5 eV on average, and was about as often too wide as too narrow.", "r²SCAN+U+rVV10 can choose the wrong magnetic order, or give one to a crystal that really has none."], "caution": "Some of these results are doubtful; see the notes after them.", "values": {"formation_energy_eV_per_atom": -1.165, "energy_above_hull_meV_per_atom": 0, "band_gap_eV": 3.43, "gap_is_direct": false, "least_direct_gap_eV": 3.45, "density_g_per_cm3": 4.77, "volume_Å3_per_atom": 20.01, "magnetic_order": "antiferromagnetic", "kind_of_order_is_decided_in_this_method": true, "net_moment_μB_per_formula_unit": 0.0, "formation_energy_with_spin_orbit_eV_per_atom": -1.157, "band_gap_with_spin_orbit_eV": 3.37, "dimensions_of_bonding": 2, "is_polar": false, "nearest_neighbours_Å": {"Te–O": 1.88, "Zn–O": 1.94, "Co–O": 2.01, "Zn–Br": 2.38}, "neighbours": {"Zn": "2 O at 1.94 and 1.97 Å (102° apart) and 2 Br at 2.38 Å [ZnO₂Br₂ tetrahedron, angles 92 to 124°]", "Co": "4 O at 2.01 to 2.12 Å and 2 Br at 2.65 and 3.03 Å [CoO₄Br₂ octahedron, uneven bonds, angles 74 to 102°]", "Te": "3 O (1 at 1.88, 1 at 1.89 and 1 at 1.90 Å) [TeO₃ trigonal pyramid]", "Br1": "1 Zn at 2.38 Å and 1 Co at 3.03 Å (Zn–Br–Co 72°)", "Br2": "1 Zn at 2.38 Å and 1 Co at 2.65 Å (Zn–Br–Co 93°)", "O1 and O2": "1 Te at 1.88 to 1.90 Å, 1 Zn at 1.94 to 1.97 Å and 1 Co at 2.02 to 2.08 Å", "O3": "1 Te at 1.89 Å and 2 Co at 2.01 and 2.12 Å"}, "shortest_distances_of_other_pairs_Å": {"Co–Te": 3.08, "Zn–Co": 3.2, "Co–Co": 3.85}, "lowest_mixture_of_other_formulas": [{"formula": "Co5(TeO3)4Br2", "space_group": "C2/c", "share_of_atoms": 0.575, "formation_energy_eV_per_atom": -1.175, "structure_is_from": "the Materials Project"}, {"formula": "ZnBr2", "space_group": "I4_1/acd", "share_of_atoms": 0.225, "formation_energy_eV_per_atom": -1.011, "structure_is_from": "the Materials Project"}, {"formula": "Zn2(TeO3)Br2", "space_group": "Pccn", "share_of_atoms": 0.2, "formation_energy_eV_per_atom": -1.277, "structure_is_from": "the Materials Project"}], "energy_above_that_mixture_meV_per_atom": -7}, "structure": {"cell": {"a": 10.583, "b": 15.818, "c": 7.651}, "sites": [["Zn", "8e", -0.0014, 0.1039, 0.1557], ["Co", "8e", 0.2291, 0.0389, 0.3909], ["Te", "8e", 0.0255, 0.0982, 0.712], ["Br", "8e", 0.0947, 0.2059, 0.3408], ["Br", "8e", 0.2116, 0.6213, 0.4496], ["O", "8e", 0.0531, 0.0097, 0.3073], ["O", "8e", 0.0874, 0.08, 0.9399], ["O", "8e", 0.1876, 0.061, 0.6429]], "relaxed_in": "r²SCAN+U+rVV10 (U = 2.3 eV on Co)", "before_relaxation": {"source": "a calculated one from the Materials Project", "space_group": "Pccn", "cell": {"a": 10.795, "b": 16.44, "c": 7.806}, "sites": [["Zn", "8e", 0.003, 0.1023, 0.1564], ["Co", "8e", 0.2288, 0.035, 0.3925], ["Te", "8e", 0.029, 0.096, 0.7131], ["Br", "8e", 0.0917, 0.2019, 0.3429], ["Br", "8e", 0.2081, 0.6175, 0.4394], ["O", "8e", 0.056, 0.0071, 0.3032], ["O", "8e", 0.0919, 0.0809, 0.939], ["O", "8e", 0.1874, 0.0569, 0.6426]]}}, "notes_on_the_results": {"notes": ["Through its 2 Br and 2 O, Zn shares an edge with 1 Co, and corners with 2 Co and 2 Te. Through its 2 Br and 4 O, Co shares edges with 1 Zn and 1 Te, and corners with 2 Zn, 2 Co (Co–O–Co 138°) and 2 Te. Through its 3 O, Te shares an edge with 1 Co, and corners with 2 Zn and 2 Co.", "The strongest bonds, judged by their lengths, form layers, and the shortest contact between those is Te–Br at 3.33 Å.", "The formation energy is relative to hcp Zn, Co's fitted energy, trigonal Te, solid Br₂ and O₂'s fitted energy.", "The relaxed crystal is itself among the listed phases, one from the Materials Project, and the Materials Project or the COD lists a sample in its space group.", "Occupations of the d shells' natural orbitals, out of 1 for each spin, with U = 2.3 eV on Co: Co, majority 1.00 × 3, 0.99 × 2 and minority 0.99 × 2, 0.14, 0.08, 0.05.", "The electrons with a U may settle in several states, and this is the lowest that a search found in this cell.", "The band gap is indirect, from a point near k = (0.33, 0, 0.17) to the zone-boundary point k = (0, 0.5, 0). The least direct gap lies at Γ. Here k is in the reciprocal axes of the conventional cell."]}, "run_times": {"relaxation_and_ground_state": ["The learned potential PET-OMat, first guess at the structure, which DFT may not use (64 atoms): 12 s on 4 vCPUs (AMD EPYC).", "r²SCAN+U+rVV10 single point, 36 runs: from 15 s (64 atoms, 8 k-points, light settings) to 2.3 min (128 atoms, 9 k-points, spin-polarised, light settings) on 16 vCPUs, summing to 40 min.", "r²SCAN+U+rVV10 search for the lowest filling of the orbitals, 2 runs (64 atoms, 4 k-points, spin-polarised, light settings): 4.5 to 22 min each on 16 vCPUs (Intel Xeon).", "r²SCAN+U+rVV10 relaxation, 4 runs (64 atoms, spin-polarised): from 98 s (36 k-points, 2 steps) to 9.8 min (36 k-points, 5 steps) on 16 vCPUs (Intel Xeon), summing to 22 min.", "r²SCAN+U+rVV10 single point with band energies, 3 runs (64 atoms, spin-polarised): from 78 s (6 k-points, bands at 14 k-points) to 6.8 min (36 k-points, bands at 29 k-points) on 16 vCPUs (Intel Xeon), summing to 12 min.", "r²SCAN+U+rVV10+SOC single point with band energies (64 atoms, 6 k-points, bands at 14 k-points): 3.6 min on 16 vCPUs (AMD EPYC).", "Together these used 27 vCPU-hours."]}}